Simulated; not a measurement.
{"formula": "ZnF2", "space_group": "Pbcn", "property": "shifts of the vibrations at Γ with pressure", "method": {"name": "harmonic modes at Γ, from force constants by perturbation theory in r²SCAN, in cells with 2% less and more volume, with the shape and atoms relaxed", "program": "The DFT code, with our own scripts for the modes and their slopes", "known_error": "In our tests on 14 insulators without moments, half of 62 measured slopes, all under 10 cm⁻¹ per GPa, were met within 0.4, and nine in ten within 1.1."}, "notes": ["A Grüneisen parameter is −d ln ν/d ln V, and a slope is that times the frequency over the bulk modulus, both at zero pressure and 0 K.", "In our tests, two codes' Grüneisen parameters differed by up to 0.15 for lines above 170 cm⁻¹, and mostly by up to 0.4 for those from 90 to 150, and none under 90 was compared. For a line near 90 cm⁻¹ that pressure softens fast, they were −5.9 and −4.4.", "Polar modes are taken at their transverse frequencies.", "The remaining notes are on the crystal's structure and ground state.", "The gap of a halide in r²SCAN is typically 25 to 35% too narrow, by our tests."], "structure": {"cell": {"a": 4.675, "b": 5.659, "c": 5.138}, "sites": [["Zn", "4c", 0, 0.162, 0.25], ["F", "8d", 0.2315, 0.1121, 0.5804]], "relaxed_in": "r²SCAN", "starting_structure": "a calculated one from the Materials Project"}, "values": {"highest_mode_slope_cm-1_per_GPa": 6.5, "highest_mode_gruneisen_parameter": 1.4, "least_gruneisen_parameter_of_modes_from_50_cm-1": -2.8, "modes": [{"frequency_cm-1": 115, "symmetry": "Ag", "allowed_in": "Raman", "gruneisen_parameter": 0.0, "slope_cm-1_per_GPa": 0.0, "kinetic_energy_and_motion": "Zn 83%, F 17%"}, {"frequency_cm-1": 120, "symmetry": "B1u", "allowed_in": "infrared", "gruneisen_parameter": -2.8, "slope_cm-1_per_GPa": -3.0, "kinetic_energy_and_motion": "F 85%"}, {"frequency_cm-1": 121, "symmetry": "B3g", "allowed_in": "Raman", "gruneisen_parameter": 0.7, "slope_cm-1_per_GPa": 0.7, "kinetic_energy_and_motion": "F 57%, Zn 43%"}, {"frequency_cm-1": 133, "symmetry": "B3g", "allowed_in": "Raman", "gruneisen_parameter": 0.1, "slope_cm-1_per_GPa": 0.2, "kinetic_energy_and_motion": "Zn 56%, F 44%"}, {"frequency_cm-1": 141, "symmetry": "B1g", "allowed_in": "Raman", "gruneisen_parameter": 0.4, "slope_cm-1_per_GPa": 0.6, "kinetic_energy_and_motion": "Zn 91%"}, {"frequency_cm-1": 150, "symmetry": "B3u", "allowed_in": "infrared", "gruneisen_parameter": -0.9, "slope_cm-1_per_GPa": -1.3, "kinetic_energy_and_motion": "F 72%, Zn 28%"}, {"frequency_cm-1": 167, "symmetry": "B3u", "allowed_in": "infrared", "gruneisen_parameter": 0.3, "slope_cm-1_per_GPa": 0.5, "kinetic_energy_and_motion": "Zn 79%, F 21%"}, {"frequency_cm-1": 167, "symmetry": "B1g", "allowed_in": "Raman", "gruneisen_parameter": 0.2, "slope_cm-1_per_GPa": 0.3, "kinetic_energy_and_motion": "Zn 87%"}, {"frequency_cm-1": 191, "symmetry": "Au", "allowed_in": "neither Raman nor infrared", "gruneisen_parameter": 0.81, "slope_cm-1_per_GPa": 1.4, "kinetic_energy_and_motion": "Zn 61%, F 39%"}, {"frequency_cm-1": 192, "symmetry": "B2u", "allowed_in": "infrared", "gruneisen_parameter": -0.12, "slope_cm-1_per_GPa": -0.2, "kinetic_energy_and_motion": "F 78%, Zn 22%"}, {"frequency_cm-1": 194, "symmetry": "Ag", "allowed_in": "Raman", "gruneisen_parameter": 0.38, "slope_cm-1_per_GPa": 0.7, "kinetic_energy_and_motion": "F 93%"}, {"frequency_cm-1": 206, "symmetry": "B1g", "allowed_in": "Raman", "gruneisen_parameter": 1.16, "slope_cm-1_per_GPa": 2.2, "kinetic_energy_and_motion": "F 100%"}, {"frequency_cm-1": 208, "symmetry": "Au", "allowed_in": "neither Raman nor infrared", "gruneisen_parameter": -0.22, "slope_cm-1_per_GPa": -0.4, "kinetic_energy_and_motion": "F 69%, Zn 31%"}, {"frequency_cm-1": 215, "symmetry": "B2g", "allowed_in": "Raman", "gruneisen_parameter": 0.86, "slope_cm-1_per_GPa": 1.7, "kinetic_energy_and_motion": "Zn 63%, F 37%"}, {"frequency_cm-1": 229, "symmetry": "B1u", "allowed_in": "infrared", "gruneisen_parameter": 2.38, "slope_cm-1_per_GPa": 5.0, "kinetic_energy_and_motion": "F 82%, Zn 18%; stretches Zn–F"}, {"frequency_cm-1": 239, "symmetry": "Ag", "allowed_in": "Raman", "gruneisen_parameter": 1.92, "slope_cm-1_per_GPa": 4.2, "kinetic_energy_and_motion": "F 98%; stretches Zn–F"}, {"frequency_cm-1": 266, "symmetry": "B1u", "allowed_in": "infrared", "gruneisen_parameter": 1.4, "slope_cm-1_per_GPa": 3.4, "kinetic_energy_and_motion": "Zn 84%, F 16%"}, {"frequency_cm-1": 271, "symmetry": "B2g", "allowed_in": "Raman", "gruneisen_parameter": 1.28, "slope_cm-1_per_GPa": 3.2, "kinetic_energy_and_motion": "F 79%, Zn 21%"}, {"frequency_cm-1": 280, "symmetry": "B3g", "allowed_in": "Raman", "gruneisen_parameter": 2.14, "slope_cm-1_per_GPa": 5.4, "kinetic_energy_and_motion": "F 98%; stretches Zn–F"}, {"frequency_cm-1": 288, "symmetry": "B3g", "allowed_in": "Raman", "gruneisen_parameter": 1.3, "slope_cm-1_per_GPa": 3.4, "kinetic_energy_and_motion": "Zn 91%"}, {"frequency_cm-1": 307, "symmetry": "B2g", "allowed_in": "Raman", "gruneisen_parameter": 0.96, "slope_cm-1_per_GPa": 2.7, "kinetic_energy_and_motion": "F 85%"}, {"frequency_cm-1": 316, "symmetry": "B1g", "allowed_in": "Raman", "gruneisen_parameter": 1.95, "slope_cm-1_per_GPa": 5.6, "kinetic_energy_and_motion": "F 86%; stretches Zn–F"}, {"frequency_cm-1": 324, "symmetry": "B3u", "allowed_in": "infrared", "gruneisen_parameter": 1.52, "slope_cm-1_per_GPa": 4.5, "kinetic_energy_and_motion": "F 83%, Zn 17%; stretches Zn–F"}, {"frequency_cm-1": 335, "symmetry": "B2u", "allowed_in": "infrared", "gruneisen_parameter": 1.96, "slope_cm-1_per_GPa": 6.0, "kinetic_energy_and_motion": "F 86%; stretches Zn–F"}, {"frequency_cm-1": 337, "symmetry": "Au", "allowed_in": "neither Raman nor infrared", "gruneisen_parameter": 2.61, "slope_cm-1_per_GPa": 8.0, "kinetic_energy_and_motion": "F 94%; stretches Zn–F"}, {"frequency_cm-1": 341, "symmetry": "B1u", "allowed_in": "infrared", "gruneisen_parameter": 2.14, "slope_cm-1_per_GPa": 6.6, "kinetic_energy_and_motion": "F 80%, Zn 20%; stretches Zn–F"}, {"frequency_cm-1": 388, "symmetry": "B3u", "allowed_in": "infrared", "gruneisen_parameter": 2.45, "slope_cm-1_per_GPa": 8.7, "kinetic_energy_and_motion": "F 87%; stretches Zn–F"}, {"frequency_cm-1": 416, "symmetry": "B3g", "allowed_in": "Raman", "gruneisen_parameter": 1.74, "slope_cm-1_per_GPa": 6.6, "kinetic_energy_and_motion": "F 92%; stretches Zn–F"}, {"frequency_cm-1": 423, "symmetry": "Ag", "allowed_in": "Raman", "gruneisen_parameter": 2.21, "slope_cm-1_per_GPa": 8.5, "kinetic_energy_and_motion": "F 92%; stretches Zn–F"}, {"frequency_cm-1": 424, "symmetry": "Au", "allowed_in": "neither Raman nor infrared", "gruneisen_parameter": 1.51, "slope_cm-1_per_GPa": 5.8, "kinetic_energy_and_motion": "F 99%; stretches Zn–F"}, {"frequency_cm-1": 441, "symmetry": "B2u", "allowed_in": "infrared", "gruneisen_parameter": 1.39, "slope_cm-1_per_GPa": 5.6, "kinetic_energy_and_motion": "F 100%; stretches Zn–F"}, {"frequency_cm-1": 458, "symmetry": "B1g", "allowed_in": "Raman", "gruneisen_parameter": 1.94, "slope_cm-1_per_GPa": 8.1, "kinetic_energy_and_motion": "F 92%; stretches Zn–F"}, {"frequency_cm-1": 512, "symmetry": "B2g", "allowed_in": "Raman", "gruneisen_parameter": 1.4, "slope_cm-1_per_GPa": 6.5, "kinetic_energy_and_motion": "F 98%; stretches Zn–F"}], "bulk_modulus_GPa": 110, "percent_change_of_axes_for_1_percent_of_volume": {"a": 0.38, "b": 0.35, "c": 0.27}}, "measured": ["Measured on ZnF2 (rutile, P42/mnm): bulk modulus 110.54 GPa (298 K, adiabatic, Hill average of single-crystal constants, ultrasonic pulse).", "Measured on ZnF2 (rutile, P42/mnm): bulk modulus 105.15 GPa (296 K, adiabatic, Hill average from single-crystal elastic constants, ultrasonic pulse).", "Measured on ZnF2 (P42/mnm): bulk modulus 105.2 GPa (adiabatic)."], "ground_state": {"method": "r²SCAN", "program": "dft", "energy_above_hull_meV_per_atom": 0, "magnetic_order": "none"}, "notes_on_the_results": {"notes": ["A separate calculation of its harmonic spectrum, by frozen waves, found no imaginary mode at its own wavevectors."]}, "run_times": {"this_property": ["r²SCAN relaxation in a fixed cell, 6 runs (12 atoms, 300 k-points): from 5 s (1 step) to 12 s (4 steps) on 16 vCPUs, summing to 53 s.", "r²SCAN DFPT Γ-point phonons with their ground state, 3 runs (12 atoms, 72 k-points): 17 to 54 s each on 16 vCPUs (Intel Xeon), summing to 95 s.", "Together these used 39 vCPU-minutes."]}}